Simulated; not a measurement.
{"material": "amorphous SiO₂/largely crystalline HfO₂ with an oxide layer of 75% Tc and 25% Nb", "family": "dipole layers between amorphous silica and largely crystalline hafnia", "design": {"dopant": "Nb", "codopant": "Tc", "share": 75}, "added_cations_1e14_per_cm2": {"Nb": 1.81, "Tc": 5.44}, "method": "Learned potentials made this structure. NEP89 quenched the two films, and PET-MAD relaxed them, and then, with every mass set to 25 u, melted the middle of the stack at 5000 K, held it at 3200 K for 4.5 ps, cooled it to 1400 K in 9 ps and then to 100 K, and relaxed it. r²SCAN at 500 eV (PAW, Γ point, dipole correction) then relaxed it for up to 12 steps, towards 0.12 eV/Å. Atoms tagged 0 stayed where the potentials put them, and those tagged 2 moved as one body. The undoped stacks' and crystalline oxides' values were calculated beforehand in the DFT code, with the same PAW files. A threshold shift is the vacuum step of a blank, which is the same stack with a layer of HfO₂, less this stack's. In trials with Tc alone, no chain of bonds joined the silica to the hafnia in 8 of 11 cells. The shift of such a cell is that of two separate faces with the oxide between them, and not of a bonded gate stack.", "check_against_measurements": "This method missed its check: for six elements, differences between mean shifts were 0.32 V off, where 0.25 was allowed and predicting no change gives 0.44. That supports a large change's direction, and not its size. The other quantities are unchecked. No measured shift was compared for Nb. No measured shift was compared for Tc.", "limits": "There is no silicon channel, gate metal or fixed charge, and the layer was put at the interface by hand. The potentials have no explicit long-range electrostatics. PET-MAD's energies favour large dipoles more than r²SCAN's do, so it probably exaggerates differences between layers. The slab's free faces can set its gap. The melt's height is fixed by an assumed volume for each oxide, which the added thickness mostly repeats.", "note": "This is one small glass. Its step scatters from glass to glass by 0.6 to 1.2 V, depending on the layer, so only the mean of many is a prediction. A state's shares are as the DFT code divides it among the atoms, and another division would give other shares.", "zero_of_the_shifts": "The blank only adds HfO₂ to HfO₂, which should shift nothing, yet its vacuum step lies 0.26 ± 0.05 V from that of the stack with no layer, for an unknown cause. So the zero of these shifts is unsure by about that much, and those from the blank were mostly more negative than the measured ones.", "left_out_of_the_mean_because": "the gap was under 0.2 eV", "r2SCAN": {"vacuum_step_hafnia_less_silica_eV": -3.075, "slab_gap_eV": 0.138, "highest_filled_state_shares": {"O": 0.97, "Si": 0.03, "Hf": 0.0, "Tc": 0.0, "Nb": 0.0}, "lowest_empty_state_shares": {"O": 0.46, "Si": 0.0, "Hf": 0.04, "Tc": 0.5, "Nb": 0.01}, "threshold_shift_V": 2.341, "largest_force_left_eV_per_angstrom": 0.102, "dopants": {"Nb": {"effective_coordination_number": 5.16, "oxygen_bond_angstrom": 1.933, "share_of_its_oxygens_on_Si": 0.0, "share_of_its_oxygens_on_Hf": 0.8}, "Tc": {"effective_coordination_number": 4.06, "oxygen_bond_angstrom": 1.73, "share_of_its_oxygens_on_Si": 0.0, "share_of_its_oxygens_on_Hf": 0.54}}, "Si_O_Si_bridges": 48, "oxygens_on_one_Si": 0, "O_O_bonds": 0}, "structure_from_the_learned_potentials": {"cell_angstrom": [10.5, 10.5, 32.0], "elements": "O O Si O O O O O O O Si O O O Si Si O O Si Si O O Si Si O O Si O Si Si O Si Si Si Si Si O Si Si O Si O Si O O O O O Si O O O O O O Si O O O O O O O Si O O Si O O O O O O Hf Hf Hf O O O Hf O O O O O Hf O O O Hf Hf Hf O O O Hf O O O O O Hf O O O O O O O Hf O O O O Hf O Hf O O Hf Hf O O O Hf O O O O O Hf O Hf Hf Hf Hf O Hf O O O Hf O Hf Tc O Tc O O Tc O O O O O O O O O Nb O O O O Tc Tc O O O Nb O O O O O Tc O O", "tags": "1010001011010010111101101000001110001111111110101111000010000010000101112211222121112211111212222121121221212212111112122111222222211112111222211111111111111111111111111111111111", "positions_angstrom": [[8.428, 8.891, 10.14], [10.096, 2.97, 6.224], [1.048, 9.766, 11.374], [10.276, 7.886, 8.347], [8.275, 9.634, 7.703], [0.673, 5.413, 7.465], [8.418, 4.797, 10.547], [6.567, 9.819, 5.558], [1.057, 6.27, 9.924], [1.062, 0.766, 11.959], [7.968, 6.648, 6.572], [6.28, 5.664, 12.969], [10.433, 0.871, 7.768], [6.603, 4.826, 8.565], [6.373, 7.096, 12.11], [10.237, 1.318, 6.213], [4.439, 3.748, 13.233], [9.508, 2.021, 13.058], [8.117, 1.788, 12.206], [2.332, 5.498, 10.572], [8.426, 7.992, 5.717], [3.337, 2.529, 11.272], [5.915, 4.071, 12.571], [3.906, 7.888, 8.123], [3.494, 6.575, 10.748], [9.047, 0.356, 5.589], [1.273, 0.52, 8.599], [5.052, 3.951, 6.743], [8.095, 9.594, 6.091], [8.754, 8.41, 8.655], [5.85, 4.14, 10.943], [3.755, 8.126, 11.067], [3.076, 2.792, 9.707], [2.573, 0.771, 6.059], [4.541, 2.48, 7.194], [5.128, 10.182, 6.224], [2.435, 8.921, 11.662], [0.484, 2.218, 12.394], [8.546, 9.189, 11.733], [7.655, 8.046, 12.5], [6.875, 5.108, 10.117], [5.03, 8.073, 12.1], [2.979, 3.488, 12.546], [2.732, 4.356, 9.497], [2.27, 4.866, 12.05], [2.347, 10.496, 7.495], [6.95, 2.787, 12.826], [4.578, 6.407, 7.974], [9.328, 3.486, 10.215], [0.184, 3.245, 11.112], [6.565, 6.629, 10.561], [8.395, 2.211, 10.642], [7.896, 7.128, 8.142], [5.435, 1.147, 6.906], [3.135, 2.264, 6.398], [9.962, 4.317, 7.186], [7.922, 0.156, 12.156], [4.354, 2.448, 8.8], [2.32, 7.533, 7.884], [6.473, 6.124, 6.215], [8.878, 5.3, 6.462], [1.109, 0.936, 5.378], [4.096, 8.666, 9.56], [0.96, 6.769, 8.359], [9.624, 3.639, 8.633], [4.681, 8.892, 7.109], [5.628, 5.337, 7.366], [1.834, 1.881, 9.239], [3.78, 10.468, 5.3], [10.177, 9.091, 11.98], [1.71, 2.797, 13.317], [0.967, 9.938, 9.751], [5.722, 5.601, 24.69], [6.977, 2.099, 26.271], [6.233, 2.336, 16.727], [5.792, 1.95, 22.534], [8.445, 5.603, 24.876], [5.723, 2.099, 24.689], [5.685, 0.35, 26.646], [3.236, 7.295, 21.351], [5.683, 7.356, 26.645], [3.146, 0.615, 19.7], [7.282, 3.634, 15.585], [1.916, 3.911, 22.908], [0.43, 3.851, 26.638], [9.561, 7.351, 25.164], [0.097, 0.426, 17.015], [5.276, 0.468, 17.549], [6.575, 5.79, 17.316], [5.957, 9.02, 22.56], [7.686, 3.221, 20.164], [6.979, 9.098, 26.271], [4.523, 0.195, 22.963], [3.197, 2.102, 24.885], [5.726, 9.096, 24.688], [9.56, 3.851, 25.163], [0.431, 0.35, 26.638], [8.755, 0.24, 19.186], [8.447, 9.1, 24.877], [4.574, 3.827, 23.077], [5.57, 7.544, 19.128], [4.309, 7.354, 25.176], [7.936, 1.051, 16.586], [8.127, 7.349, 26.694], [2.872, 3.851, 26.698], [4.587, 7.396, 23.014], [5.684, 3.853, 26.646], [7.312, 9.031, 21.052], [8.124, 3.851, 26.69], [1.722, 9.1, 26.271], [9.85, 3.94, 23.084], [0.43, 7.351, 26.638], [1.814, 0.615, 22.365], [0.702, 8.773, 18.646], [5.926, 5.423, 22.578], [4.39, 3.058, 16.561], [0.373, 2.306, 22.452], [0.473, 5.595, 24.682], [3.103, 10.411, 15.799], [1.723, 5.599, 26.27], [6.979, 5.601, 26.271], [9.855, 0.364, 23.002], [3.688, 3.769, 19.549], [4.39, 5.538, 21.294], [9.56, 0.352, 25.165], [3.195, 9.104, 24.885], [2.871, 0.352, 26.7], [3.196, 5.603, 24.884], [0.47, 2.099, 24.683], [8.126, 0.35, 26.693], [4.311, 0.352, 25.176], [3.957, 2.06, 21.527], [8.416, 0.264, 21.361], [0.679, 9.16, 22.593], [8.701, 7.45, 21.254], [4.312, 3.854, 25.174], [9.814, 7.379, 23.028], [0.604, 5.584, 22.569], [2.044, 7.947, 16.516], [0.472, 9.096, 24.683], [8.443, 2.1, 24.877], [1.724, 2.101, 26.27], [2.869, 7.351, 26.698], [0.43, 4.43, 19.429], [3.282, 0.126, 21.26], [7.125, 7.041, 22.491], [8.914, 4.392, 15.318], [4.502, 9.131, 21.092], [6.768, 1.486, 20.801], [9.04, 0.014, 17.467], [2.131, 9.101, 21.167], [1.436, 3.552, 17.918], [9.109, 4.845, 13.701], [1.3, 3.049, 20.73], [3.008, 7.572, 19.261], [6.929, 3.717, 22.136], [6.81, 5.252, 20.161], [9.07, 5.772, 16.273], [9.857, 5.766, 20.94], [3.187, 3.886, 21.429], [3.206, 5.712, 17.411], [7.069, 0.282, 22.948], [10.125, 3.308, 15.749], [6.646, 2.927, 18.506], [1.691, 7.522, 18.093], [6.795, 6.446, 18.833], [9.181, 3.821, 19.026], [5.303, 8.716, 15.807], [8.725, 8.93, 17.001], [3.226, 3.982, 17.733], [8.326, 7.241, 19.098], [1.95, 5.544, 20.898], [9.838, 9.118, 21.122], [5.592, 0.93, 14.962], [1.805, 7.313, 22.772], [4.767, 10.302, 16.003], [9.277, 2.125, 21.17], [0.62, 6.134, 18.268]]}, "structure_after_r2SCAN": {"cell_angstrom": [10.5, 10.5, 32.0], "elements": "O O Si O O O O O O O Si O O O Si Si O O Si Si O O Si Si O O Si O Si Si O Si Si Si Si Si O Si Si O Si O Si O O O O O Si O O O O O O Si O O O O O O O Si O O Si O O O O O O Hf Hf Hf O O O Hf O O O O O Hf O O O Hf Hf Hf O O O Hf O O O O O Hf O O O O O O O Hf O O O O Hf O Hf O O Hf Hf O O O Hf O O O O O Hf O Hf Hf Hf Hf O Hf O O O Hf O Hf Tc O Tc O O Tc O O O O O O O O O Nb O O O O Tc Tc O O O Nb O O O O O Tc O O", "tags": "1010001011010010111101101000001110001111111110101111000010000010000101112211222121112211111212222121121221212212111112122111222222211112111222211111111111111111111111111111111111", "positions_angstrom": [[8.423, 8.905, 10.14], [10.096, 2.97, 6.224], [1.044, 9.772, 11.37], [10.276, 7.886, 8.347], [8.275, 9.634, 7.703], [0.673, 5.413, 7.465], [8.42, 4.806, 10.551], [6.567, 9.819, 5.558], [1.057, 6.274, 9.927], [1.056, 0.773, 11.957], [7.968, 6.648, 6.572], [6.289, 5.68, 12.968], [10.433, 0.871, 7.768], [6.603, 4.826, 8.565], [6.372, 7.113, 12.098], [10.237, 1.318, 6.213], [4.448, 3.752, 13.23], [9.518, 2.056, 13.072], [8.129, 1.809, 12.216], [2.331, 5.504, 10.569], [8.426, 7.992, 5.717], [3.347, 2.534, 11.269], [5.921, 4.089, 12.565], [3.906, 7.888, 8.123], [3.491, 6.58, 10.762], [9.047, 0.356, 5.589], [1.273, 0.52, 8.599], [5.052, 3.951, 6.743], [8.095, 9.594, 6.091], [8.754, 8.41, 8.655], [5.854, 4.149, 10.944], [3.75, 8.134, 11.067], [3.074, 2.791, 9.7], [2.573, 0.771, 6.059], [4.541, 2.48, 7.194], [5.128, 10.182, 6.224], [2.434, 8.933, 11.666], [0.49, 2.229, 12.385], [8.548, 9.204, 11.728], [7.65, 8.063, 12.495], [6.878, 5.116, 10.112], [5.026, 8.078, 12.104], [2.986, 3.49, 12.537], [2.734, 4.358, 9.502], [2.273, 4.864, 12.048], [2.347, 10.496, 7.495], [6.979, 2.829, 12.854], [4.578, 6.407, 7.974], [9.328, 3.496, 10.21], [0.184, 3.256, 11.111], [6.562, 6.637, 10.557], [8.398, 2.223, 10.654], [7.896, 7.128, 8.142], [5.435, 1.147, 6.906], [3.135, 2.264, 6.398], [9.962, 4.317, 7.186], [7.933, 0.175, 12.173], [4.354, 2.448, 8.8], [2.32, 7.533, 7.884], [6.473, 6.124, 6.215], [8.878, 5.3, 6.462], [1.109, 0.936, 5.378], [4.096, 8.663, 9.564], [0.96, 6.769, 8.359], [9.624, 3.639, 8.633], [4.681, 8.892, 7.109], [5.628, 5.337, 7.366], [1.829, 1.881, 9.247], [3.78, 10.468, 5.3], [10.174, 9.102, 11.981], [1.722, 2.797, 13.314], [0.964, 9.937, 9.751], [5.948, 5.862, 24.975], [7.203, 2.36, 26.557], [6.565, 2.68, 16.915], [6.082, 2.22, 22.825], [8.671, 5.864, 25.162], [5.949, 2.36, 24.975], [5.911, 0.611, 26.932], [3.436, 7.511, 21.657], [5.909, 7.616, 26.931], [3.254, 0.851, 19.972], [7.576, 3.974, 15.775], [2.134, 4.146, 23.207], [0.656, 4.112, 26.923], [9.787, 7.612, 25.45], [0.546, 1.079, 17.567], [5.699, 0.744, 17.789], [7.081, 6.125, 17.495], [6.215, 9.307, 22.859], [7.905, 3.537, 20.381], [7.205, 9.358, 26.557], [4.784, 0.446, 23.297], [3.423, 2.363, 25.171], [5.951, 9.357, 24.973], [9.786, 4.112, 25.449], [0.657, 0.611, 26.924], [9.024, 0.559, 19.499], [8.673, 9.361, 25.163], [4.79, 4.077, 23.326], [5.926, 7.905, 19.191], [4.535, 7.615, 25.461], [8.372, 1.52, 16.935], [8.352, 7.61, 26.98], [3.098, 4.112, 26.983], [4.803, 7.723, 23.253], [5.91, 4.114, 26.932], [7.55, 9.303, 21.349], [8.35, 4.112, 26.975], [1.948, 9.361, 26.556], [10.06, 4.206, 23.37], [0.656, 7.612, 26.924], [2.072, 0.894, 22.618], [1.2, 9.172, 18.797], [6.166, 5.701, 22.856], [4.693, 3.335, 16.813], [0.58, 2.586, 22.725], [0.699, 5.856, 24.967], [3.677, 10.465, 15.947], [1.949, 5.86, 26.555], [7.204, 5.862, 26.556], [10.109, 0.616, 23.273], [3.959, 3.872, 19.927], [4.652, 5.806, 21.557], [9.786, 0.613, 25.451], [3.421, 9.364, 25.171], [3.097, 0.613, 26.986], [3.422, 5.864, 25.169], [0.696, 2.36, 24.969], [8.352, 0.611, 26.978], [4.537, 0.613, 25.462], [4.191, 2.232, 21.836], [8.676, 0.542, 21.605], [0.902, 9.408, 22.888], [8.936, 7.707, 21.527], [4.537, 4.114, 25.46], [10.026, 7.649, 23.312], [0.809, 5.828, 22.863], [2.595, 8.088, 16.796], [0.698, 9.357, 24.969], [8.669, 2.361, 25.162], [1.95, 2.362, 26.555], [3.095, 7.612, 26.984], [0.698, 4.723, 19.656], [3.572, 0.453, 21.552], [7.351, 7.318, 22.791], [9.231, 4.629, 15.351], [4.82, 9.628, 21.267], [7.004, 1.786, 21.081], [9.496, 0.501, 17.796], [2.474, 9.368, 21.588], [1.747, 3.89, 18.178], [9.324, 5.009, 13.714], [1.511, 3.366, 21.016], [3.371, 7.838, 19.627], [7.152, 4.014, 22.398], [7.125, 5.63, 20.393], [9.543, 6.014, 16.266], [10.115, 6.043, 21.216], [3.414, 4.189, 21.713], [3.681, 5.919, 17.89], [7.327, 0.567, 23.229], [10.39, 3.472, 15.733], [6.87, 3.296, 18.75], [2.115, 7.831, 18.366], [7.161, 6.797, 19.011], [9.455, 4.088, 19.297], [6.006, 8.994, 16.052], [9.366, 9.446, 17.185], [3.576, 4.187, 18.058], [8.674, 7.609, 19.358], [2.222, 5.806, 21.215], [10.108, 9.356, 21.389], [6.102, 1.256, 15.239], [2.005, 7.536, 23.072], [5.33, 10.526, 16.226], [9.497, 2.409, 21.469], [0.992, 6.493, 18.599]]}, "run_times": ["melt and quench of 2 cells with the learned potential PET-MAD, 64 runs (178 atoms): 2,289 to 5,426 s each on 4 vCPUs (AMD EPYC, Intel Xeon).", "r²SCAN relaxation, 127 runs (178 atoms): 216 to 880 s each on 16 vCPUs (AMD EPYC, Intel Xeon).", "HSE06 single point, 4 runs (178 atoms): 954 to 1,669 s each on 16 vCPUs (AMD EPYC, Intel Xeon)."]}